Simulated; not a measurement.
{"formula": "HfO2", "space_group": "P2_1/c", "property": "a dopant's or impurity's charge states, levels and formation energy", "of": {"defect": "interstitial B"}, "series": ["Guests between the atoms in HfO2 (P2_1/c)", "B between the atoms in different crystals"], "results": {"r²SCAN": {"method": {"name": "r²SCAN supercell at one k-point, searched from several starting structures in PBEsol, with more supplied afterwards, corrected for its size, and set against HSE06's band edges, with the energies of the states that are stable or nearly so from a larger supercell of 144 atoms", "program": "VASP 6.6.1 for the supercells and the alignment of the band edges, and our DFT code for the host's permittivities, gap in HSE06 and competing phases, with our own scripts for the search, the relaxations and the size correction", "known_error": "As it's run here, against 10 measured levels of interstitials (all in Si or Ge), this method was 0.08 eV off on average, or 7% of the gap (18% at worst), where guessing mid-gap is 27% off. Any that it didn't find in the gap (2) count as at its edge. That passed our mark. The tests of the method as it's run here weren't blind: the calculation, and our rules for which values count, were refined after results on those cases had been seen, though nothing was fitted to them. Formation energies were checked only for 8 interstitial 3d metals in Si, and were 0.43 eV (16%) from measured ones on average, and mostly too low.", "formation_energies": "They are VASP's, all lowered by 0.15 eV, which is our DFT code's difference from it on single points at a charge of +3, each with its own elements. That is because VASP's PAW files here are lighter. At a charge of −3 the shifted energy still lies about 0.18 eV below our DFT code's."}, "values": {"host_band_gap_in_HSE06_eV": 5.68, "stable_charges": [3, 1, -1, -3], "further_charges_may_be_stable": true, "transition_levels": [{"charges": "+3/+1", "above_valence_band_eV": 3.71, "below_conduction_band_eV": 1.97}, {"charges": "+1/-1", "above_valence_band_eV": 4.71, "below_conduction_band_eV": 0.97}, {"charges": "-1/-3", "above_valence_band_eV": 4.82, "below_conduction_band_eV": 0.86}], "formation_energy_with_fermi_level_at_valence_band_top_eV": {"+3": -7.7, "+2": -3.71, "+1": -0.28, "0": 4.53, "-1": 9.15, "-2": 14.14, "-3": 18.8}, "formation_energy_with_fermi_level_in_mid_gap_eV": 0.82, "growth_for_these_energies": {"favours_the_defect": "most", "chemical_potentials_from_elements_at_0_K_eV": {"B": -0.17}, "in_equilibrium_with": ["solid B₆O from the Materials Project", "solid HfB₂ from the Materials Project"]}, "capture_of_a_carrier": {"charge_before": 1, "captures": "hole", "zero_phonon_line_eV": 3.43, "relaxation_energy_eV": 1.81, "mean_phonon_energy_meV": 69, "huang_rhys_factor": 26.2, "classical_barrier_to_nonradiative_capture_eV": 0.36, "emission_peak_if_radiative_eV": 1.62, "emission_width_at_300_K_eV": 0.89}}, "bader_charges": {"method": "Bader's partition of r²SCAN's density in our DFT code, on VASP's structures and spins, in units of e. They are usually much smaller than formal charges.", "by_the_cell's_charge": {"+3": {"guest": 2.4, "nearest_neighbours": [{"element": "O", "count": 4, "mean_charge": -1.5, "in_the_perfect_crystal": -1.36}]}, "+1": {"guest": 1.12, "nearest_neighbours": [{"element": "O", "count": 2, "mean_charge": -1.54, "in_the_perfect_crystal": -1.34}]}, "−1": {"guest": 0.04, "nearest_neighbours": [{"element": "O", "count": 1, "mean_charge": -1.54, "in_the_perfect_crystal": -1.34}]}, "−3": {"guest": -0.72, "nearest_neighbours": [{"element": "O", "count": 1, "mean_charge": -1.47, "in_the_perfect_crystal": -1.39}]}}}, "second_code": {"method": "Our DFT code repeated the stable states in r²SCAN as single points on VASP's structures and spins, with its own PAW files and its own energies of the elements. It then searched each for a lower electronic state, with the spin free and the atoms held. The structures, the band edges, any change in a larger supercell and any hydrogen-like estimate are taken from the first calculation, so those aren't checked.", "levels_above_valence_band": {"(+3/+1)": {"VASP_eV": 3.71, "dft_eV": 3.76, "difference_as_percent_of_the_gap": 0.9}, "(+1/−1)": {"VASP_eV": 4.71, "dft_eV": 4.74, "difference_as_percent_of_the_gap": 0.5}, "(−1/−3)": {"VASP_eV": 4.82, "dft_eV": 4.83, "difference_as_percent_of_the_gap": 0.2}}, "formation_energy_from_the_elements_in_mid_gap": {"dft_eV": 0.66, "difference_as_percent": -19.1}, "search_by_charge": {"+3": "It found no state more than 0.05 eV lower.", "+1": "It found no state more than 0.05 eV lower.", "−1": "It found no state more than 0.05 eV lower.", "−3": "It found no state more than 0.05 eV lower."}}, "g0w0": {"method": "Our DFT code ran G₀W₀ from r²SCAN, without spin–orbit coupling, on the host's own cell, with a k-mesh of 3×3×3, and on the defect's closed shells, with the supercell's 72 sites and one k-point. A closed shell's quasiparticle gives the level with the atoms held, and our own code corrects that for the cell's size, taking its charge as a point. VASP's energy of the relaxation that follows is added where an electron leaves, and subtracted where one arrives. A level that takes several electrons at once is the mean of its steps. These levels weren't converged in the cell's size or checked against measurements, and a d or f level can depend strongly on the functional from which G₀W₀ starts.", "host's_gap_eV": 6.11, "levels": {"(+1/−1)": {"r²SCAN's_level_as_percent_of_HSE06's_gap": 83, "G₀W₀'s_level_above_its_valence_band_eV": 5.05, "as_percent_of_its_gap": 83, "steps": [{"from_charge": 1, "to_charge": 0, "G₀W₀'s_level_with_the_atoms_held_eV": 6.0, "r²SCAN's_relaxation_energy_eV": 0.69, "change_in_a_larger_supercell_eV": -0.04}, {"from_charge": -1, "to_charge": 0, "G₀W₀'s_level_with_the_atoms_held_eV": 3.41, "r²SCAN's_relaxation_energy_eV": 1.38, "change_in_a_larger_supercell_eV": 0.03}]}}}}, "HSE06": {"method": {"name": "HSE06 supercell at one k-point, with the atoms relaxed from where r²SCAN left them after a search in PBEsol, and from the structures that were supplied afterwards, and corrected for its size, with r²SCAN's changes of energy in a larger supercell of 144 atoms", "program": "Our DFT code, after the semilocal runs in VASP 6.6.1, with our own scripts for the search, the relaxations and the size correction", "known_error": "As it's run here, against 9 measured levels of interstitials (all in Si or Ge), this method was 0.13 eV off on average, or 12% of the gap (28% at worst), where guessing mid-gap is 26% off. Any that it didn't find in the gap (2) count as at its edge. That missed our pass mark, since it lacked over a fifth of the levels. It gave no value for 1 more. The tests of the method as it's run here weren't blind: the calculation, and our rules for which values count, were refined after results on those cases had been seen, though nothing was fitted to them."}, "values": {"host_band_gap_eV": 5.72, "stable_charges": [3, 1, -1, -3], "further_charges_may_be_stable": true, "transition_levels": [{"charges": "+3/+1", "above_valence_band_eV": 3.89, "below_conduction_band_eV": 1.83}, {"charges": "+1/-1", "above_valence_band_eV": 4.89, "below_conduction_band_eV": 0.84}, {"charges": "-1/-3", "above_valence_band_eV": 4.94, "below_conduction_band_eV": 0.79}]}}, "DD-RSH-CAM": {"method": {"name": "DD-RSH-CAM supercell at one k-point, with the atoms relaxed from where r²SCAN left them after a search in PBEsol, and from the structures that were supplied afterwards, and corrected for its size, with r²SCAN's changes of energy in a larger supercell of 144 atoms", "program": "Our DFT code, after the semilocal runs in VASP 6.6.1, with our own scripts for the search, the relaxations and the size correction", "known_error": "As it's run here, against 9 measured levels of interstitials (all in Si or Ge), this method was 0.23 eV off on average, or 20% of the gap (54% at worst), and mostly too high, where guessing mid-gap is 26% off. Any that it didn't find in the gap (2) count as at its edge. That missed our pass mark, since it lacked over a fifth of the levels. It gave no value for 1 more. The tests of the method as it's run here weren't blind: the calculation, and our rules for which values count, were refined after results on those cases had been seen, though nothing was fitted to them."}, "values": {"host_band_gap_eV": 6.84, "stable_charges": [3, 1, -1, -3], "further_charges_may_be_stable": true, "transition_levels": [{"charges": "+3/+1", "above_valence_band_eV": 4.66, "below_conduction_band_eV": 2.19}, {"charges": "+1/-1", "above_valence_band_eV": 5.68, "below_conduction_band_eV": 1.16}, {"charges": "-1/-3", "above_valence_band_eV": 5.68, "below_conduction_band_eV": 1.16}]}}}, "formation_energy_from_the_elements_in_mid_gap": {"about": "The guest comes from its element at 0 K, and any atom that it replaces returns to its own, so no compound limits their chemical potentials. The Fermi level is in the middle of HSE06's gap, and each method has its own lowest charge there. The elements have r²SCAN's structures and magnetic orders in each method, but for weak moments and moves worth under 0.05 eV, and any change that r²SCAN found in a larger supercell is added in each. Unless it's noted otherwise, the r²SCAN and rev-vdW-DF2 values are VASP's, shifted by our DFT code's difference from it on single points in r²SCAN. The HSE06 value comes from the same code and supercells as its levels, with no dispersion forces. The rev-vdW-DF2 value comes from single points in VASP on r²SCAN's structures and spins, at each charge within 0.5 eV of the lowest in r²SCAN. HSE06's and rev-vdW-DF2's formation energies haven't been checked against measurements.", "r²SCAN": {"program": "VASP, shifted towards our DFT code", "charge": 3, "energy_eV": 0.66}, "HSE06": {"program": "our DFT code", "charge": 3, "energy_eV": 0.36, "by_charge_with_fermi_level_at_valence_band_top_eV": {"+3": -8.23, "+1": -0.44, "−1": 9.34, "−3": 19.21}}, "rev-vdW-DF2": {"program": "VASP, shifted towards our DFT code", "charge": 3, "energy_eV": 0.8}, "agreement": {"on_the_sign": "they agree", "spread_eV": 0.44, "spread_as_percent_of_the_mean_size": 73}}, "explaining_quantities": {"about": "These are for the first supercell, and the charges that came out stable, except those whose energy is only an estimate. Each functional relaxes from the last one's structure, and stops once it's predicted to gain under 8 meV more (16 in r²SCAN, after its first step), so distances may be a few hundredths of an Å off its own minimum, or still the last one's. One k-point can split bonds that should be equal, by as much as 6% for a soft centre in a narrow gap, and so a splitting of that size doesn't show a real distortion. A guest's move off its site may be false too. Orbitals are Kohn–Sham ones at the supercell's one k-point, which misses the band edges, and count from that functional's own valence-band top with no correction for the cell's charge, so they aren't transition levels. The nearest atoms needn't all be bonded.", "host_band_edges_on_r²SCAN's_structure_with_the_mean_potentials_aligned": {"r²SCAN": {"valence_band_top_eV": 0.0, "conduction_band_bottom_eV": 4.55}, "HSE06": {"valence_band_top_eV": -0.7, "conduction_band_bottom_eV": 4.98}}, "host_static_permittivity_in_r²SCAN_principal_values": [14.6, 18.2, 20.1], "r²SCAN": {"moments_and_shares": "within VASP's atomic spheres", "by_charge": {"+3": {"no_atom_moved_in_this_functional": true, "nearest_atoms_Å": {"O": [1.44, 1.49, 1.5, 1.54]}, "largest_move_of_a_host_atom_Å": 0.58, "the_cell's_moment_μB": 0, "highest_filled_orbital": {"eV": -0.16, "percent_on_the_guest": 0}, "lowest_empty_orbital": {"eV": 4.7, "percent_on_the_guest": 0}}, "+1": {"no_atom_moved_in_this_functional": true, "nearest_atoms_Å": {"O": [1.41, 1.44, 2.49], "Hf": [2.46]}, "largest_move_of_a_host_atom_Å": 0.45, "the_cell's_moment_μB": 0, "highest_filled_orbital": {"eV": 1.77, "percent_on_the_guest": 31}, "lowest_empty_orbital": {"eV": 4.66, "percent_on_the_guest": 10}}, "-1": {"nearest_atoms_Å": {"O": [1.41, 2.28], "Hf": [2.31, 2.33]}, "largest_move_of_a_host_atom_Å": 0.41, "the_cell's_moment_μB": 0, "highest_filled_orbital": {"eV": 2.87}, "lowest_empty_orbital": {"eV": 4.82, "percent_on_the_guest": 1}}, "-3": {"nearest_atoms_Å": {"O": [1.42], "Hf": [2.07, 2.14, 2.2]}, "largest_move_of_a_host_atom_Å": 1.45, "the_cell's_moment_μB": 0, "highest_filled_orbital": {"eV": 2.8, "percent_on_the_guest": 22}, "lowest_empty_orbital": {"eV": 4.88, "percent_on_the_guest": 0}}}}, "HSE06": {"moments_and_shares": "Hirshfeld's and Voronoi's, in our DFT code", "by_charge": {"+3": {"nearest_atoms_Å": {"O": [1.44, 1.48, 1.49, 1.54]}, "largest_move_of_a_host_atom_Å": 0.59, "the_cell's_moment_μB": 0, "highest_filled_orbital": {"eV": -0.16, "percent_on_the_guest": 0}, "lowest_empty_orbital": {"eV": 5.88, "percent_on_the_guest": 1}}, "+1": {"nearest_atoms_Å": {"O": [1.41, 1.43, 2.5], "Hf": [2.45]}, "largest_move_of_a_host_atom_Å": 0.45, "the_cell's_moment_μB": 0, "highest_filled_orbital": {"eV": 2.07, "percent_on_the_guest": 42}, "lowest_empty_orbital": {"eV": 5.82, "percent_on_the_guest": 16}}, "-1": {"nearest_atoms_Å": {"O": [1.41, 2.28], "Hf": [2.31, 2.33]}, "largest_move_of_a_host_atom_Å": 0.42, "the_cell's_moment_μB": 0, "highest_filled_orbital": {"eV": 3.31, "percent_on_the_guest": 39}, "lowest_empty_orbital": {"eV": 5.99, "percent_on_the_guest": 3}}, "-3": {"nearest_atoms_Å": {"O": [1.41], "Hf": [2.15, 2.2]}, "largest_move_of_a_host_atom_Å": 1.45, "the_cell's_moment_μB": 0, "highest_filled_orbital": {"eV": 3.32, "percent_on_the_guest": 35}, "lowest_empty_orbital": {"eV": 6.05, "percent_on_the_guest": 0}}}}, "DD-RSH-CAM": {"moments_and_shares": "Hirshfeld's and Voronoi's, in our DFT code", "by_charge": {"+3": {"nearest_atoms_Å": {"O": [1.43, 1.46, 1.48, 1.52]}, "largest_move_of_a_host_atom_Å": 0.61, "the_cell's_moment_μB": 0, "highest_filled_orbital": {"eV": -0.16, "percent_on_the_guest": 0}, "lowest_empty_orbital": {"eV": 6.98, "percent_on_the_guest": 1}}, "+1": {"nearest_atoms_Å": {"O": [1.4, 1.41, 2.51], "Hf": [2.45]}, "largest_move_of_a_host_atom_Å": 0.44, "the_cell's_moment_μB": 0, "highest_filled_orbital": {"eV": 2.4, "percent_on_the_guest": 44}, "lowest_empty_orbital": {"eV": 6.95, "percent_on_the_guest": 15}}, "-1": {"nearest_atoms_Å": {"O": [1.41, 2.27], "Hf": [2.31, 2.33]}, "largest_move_of_a_host_atom_Å": 0.44, "the_cell's_moment_μB": 0, "highest_filled_orbital": {"eV": 3.67, "percent_on_the_guest": 40}, "lowest_empty_orbital": {"eV": 7.1, "percent_on_the_guest": 4}}, "-3": {"nearest_atoms_Å": {"O": [1.4], "Hf": [2.15, 2.21]}, "largest_move_of_a_host_atom_Å": 1.45, "the_cell's_moment_μB": 0, "highest_filled_orbital": {"eV": 3.67, "percent_on_the_guest": 36}, "lowest_empty_orbital": {"eV": 7.16, "percent_on_the_guest": 0}}}}}, "structure": {"host": {"relaxed_in": "r²SCAN", "relaxed_by": "our DFT code", "cell": {"a": 5.113, "b": 5.182, "c": 5.295, "beta": 99.47}, "sites": [["Hf", "4e", 0.2237, 0.0419, 0.2917], ["O", "4e", 0.052, 0.7423, 0.5215], ["O", "4e", 0.4299, 0.1661, 0.6561]], "starting_structure": "a measured one from the Crystallography Open Database"}, "defect_in_r²SCAN": {"supercell_vectors_Å": [[5.978, -5.182, -5.23], [5.978, 5.182, -5.23], [3.385, 0.0, 10.441]], "the_16_nearest_atoms_from_the_guest_by_charge_Å": {"+3": [["O", -0.55, -1.28, 0.35], ["O", -1.14, 0.92, -0.27], ["O", 1.05, 0.26, -1.03], ["O", 0.8, 0.55, 1.2], ["Hf", 0.47, 2.35, -0.06], ["Hf", -2.61, -0.52, 0.39], ["Hf", 0.01, -0.91, 2.64], ["Hf", 2.7, -0.6, 0.39], ["O", -1.76, 0.05, 2.27], ["O", 1.5, -2.05, 1.57], ["Hf", 0.83, -1.02, -2.74], ["O", -0.89, 0.12, -2.94], ["O", 2.06, -2.03, -1.07], ["Hf", 0.49, -3.18, -0.11], ["O", -0.28, -2.54, -2.01], ["O", -0.32, 2.76, -1.94]], "+1": [["O", -0.5, -0.89, 0.97], ["O", -0.75, 1.23, 0.03], ["Hf", 1.17, -0.3, -2.14], ["O", 1.97, 1.26, -0.86], ["O", 1.39, 1.23, 1.75], ["Hf", -2.41, 0.1, 0.89], ["O", 0.11, -2.03, -1.69], ["Hf", 0.83, -2.5, 0.26], ["O", -0.53, 0.8, -2.54], ["Hf", 0.88, 2.76, 0.36], ["O", 2.48, -1.4, -0.64], ["O", 1.82, -1.41, 1.97], ["Hf", 0.35, -0.27, 3.02], ["Hf", 2.99, 0.11, 0.76], ["O", -1.42, 0.77, 2.64], ["O", -2.8, -1.36, -0.59]], "-1": [["O", -0.47, 0.7, 1.13], ["O", 0.17, 1.59, -1.62], ["Hf", -2.1, -0.59, 0.77], ["Hf", 0.96, 2.1, 0.29], ["Hf", 1.18, -0.15, -2.07], ["O", -1.07, -2.4, 0.26], ["O", 1.98, -1.68, -0.82], ["O", 1.41, -1.65, 1.77], ["O", 2.63, 1.0, -0.65], ["O", -0.46, -1.31, -2.54], ["O", -2.75, 0.93, -0.59], ["O", 1.95, 0.98, 2.02], ["Hf", 0.43, -0.13, 3.06], ["Hf", 2.98, -0.53, 0.77], ["O", -1.3, -1.16, 2.68], ["O", -0.88, 3.11, 0.09]], "-3": [["O", 0.89, -0.91, -0.63], ["Hf", -1.56, 1.04, 0.87], ["Hf", 0.58, -1.47, 1.45], ["Hf", 1.06, 1.47, -1.25], ["Hf", -1.13, -1.03, -1.6], ["O", -2.53, 0.38, -0.92], ["O", -0.68, -2.7, -0.23], ["O", -0.54, 2.75, -0.24], ["O", -0.52, 0.05, 2.76], ["O", 0.43, 0.13, -2.79], ["O", 2.36, -0.37, 1.71], ["O", 1.88, 2.27, 0.65], ["O", 2.94, 0.59, -1.02], ["O", -2.84, -0.35, 1.75], ["O", 1.76, -3.04, 0.75], ["O", -0.91, 2.58, 2.38]]}}}, "notes": {"on all the methods": ["Charges from +3 to −3 were calculated, in a supercell of 72 atoms whose images lie 9.5 Å apart. There, at one mean-value k-point, away from Γ, VASP relaxed 132 defect structures with PBEsol, and then, with r²SCAN, the best at each charge that the defect held. A relaxation stops, often at its first step in the second functional, once it is predicted to gain under 4 meV more in the first or 8 meV in the second (16 after its first step), and that gain is counted. One that runs out of steps may have up to 50 meV left. The size correction (after Kumagai and Oba) uses a static permittivity of 15 to 20 by axis. Of the structures in PBEsol, 72 began from random places, at charges of +3, +1, 0, −1, −2 and −3, and six of these came to no usable end. Where PBEsol left other forms near the best there, the lowest few were relaxed in r²SCAN too. Last, ten in PBEsol began from the best structure of a nearby charge. That stage, with its finds carried to nearby charges, lowered the first supercell's own state by 0.10 eV at −1 and 0.06 eV at −3. After all that, one more structure was supplied, since other runs of ours suggested a lower state or a further stable charge. At +2 there was one from a separate search of ours for the same defect, in r²SCAN and HSE06, whose moves of the atoms were copied from a wider supercell. That one was relaxed in r²SCAN in the first supercell and, if it was sound there, in the larger one, which decides. That lowered r²SCAN's own state by 0.43 eV at +2. No such find was supplied at other charges, whose changes in the larger supercell stay as they were.", "But for what was supplied, only its likeliest places and some random ones were calculated, so a lower one may have been missed.", "A guest that takes a host atom's site, and leaves that atom between the others, can count as this defect too, but the search often misses such forms. The values aren't compared with those of the two as separate defects, which may cost less.", "Only the nearest neighbours are listed, so longer bonds may be left out.", "Every value leaves out spin–orbit coupling, which in r²SCAN hardly changes the host's gap.", "The host was relaxed with its symmetry kept. On a coarser k-mesh that both codes took, VASP's gap with the supercell's PAW files differs from our DFT code's in HSE06 by −0.087 eV (−1.5%), and in DD-RSH-CAM by −0.165 eV (−2.4%). The conduction-band bottom is set by our DFT code's gap, so depths below it from VASP's cells would change by as much against VASP's own.", "DD-RSH-CAM's share of exact exchange comes from the electronic permittivity in r²SCAN, and wasn't made self-consistent. Fitted to the screening in the random-phase approximation on r²SCAN's bands, its inverse range is 1.51 Å⁻¹.", "The search can still miss a lower structure. In 91 settled defects of a random sample, twelve further random starting structures at each charge that they held lowered the least energy at some Fermi level by over 0.1 eV in 11, in r²SCAN's first supercell. The median of those falls was 0.4 eV (17% of the gap), and the largest 1.9 eV. Counting unstable charges too, 27 of 424 states fell by over 0.1 eV. This record's values include no such further random structures.", "At a charge of −1 and −3, the stage with random starts replaced the search's earlier state, for a gain of under 0.5 eV. That earlier state didn't go on to any larger supercell or hybrid, where it could be the lower. ", "To scale any error here, 0.1 eV is 1.8% of this crystal's gap in HSE06. The tests and other runs of ours that the methods' notes cite mostly used earlier builds of the programs."], "on r²SCAN": ["Aligned by the mean electrostatic potential, HSE06's valence-band top lies 0.70 eV below r²SCAN's, and its conduction-band bottom 0.43 eV above r²SCAN's, whose gap is 4.55 eV with the supercell's settings. Unless it is said below, a deep level stays put while those edges move, so its depth changes by that edge's shift.", "With r²SCAN, VASP also relaxed the states that are stable or nearly so in a larger supercell, of 144 atoms whose images lie 12.4 Å apart, and corrected them likewise. That changed their energies by +0.03 eV at +3, −0.02 eV at +2, +0.01 eV at +1, −0.03 eV at 0, +0.01 eV at −1, +0.01 eV at −2 and −0.05 eV at −3. The results include those changes, while the structures and the relaxation that follows a capture are the first cell's. Any other charge takes the change of the nearest one that was repeated. Counting from the valence-band top, the first cell alone gave (+3/+1) at 3.72 eV; (+1/−1) at 4.72 eV; (−1/−3) at 4.85 eV.", "The level (+3/+1) takes more than one electron at once (negative U), and there the charge +2 lies 0.28 eV higher. The level (+1/−1) takes more than one electron at once, but there the charge 0 lies 0.10 eV higher, so near that a negative U isn't shown. The level (−1/−3) takes more than one electron at once (negative U), and there the charge −2 lies 0.17 eV higher.", "At a charge of +3, it has 4 O at 1.44 to 1.54 Å. At a charge of +1, it has 2 O at 1.41 to 1.44 Å. At a charge of −1, it has 1 O at 1.41 Å. At a charge of −3, it has 1 O at 1.42 Å, and one O atom has moved 1.4 Å away from it.", "From its element at 0 K, whatever else that would form, it costs 0.17 eV less.", "At a charge of +1 the defect can capture a hole from the valence-band top, which frees 3.43 eV. The atoms then move, by 4.7 amu^½ Å in mass-weighted distance, and give 1.81 eV to phonons, so the emission peaks at 1.62 eV. Of that relaxation, 0.40 eV is the correction for the cell's size, mostly for the ions' polarisation beyond it. The motion and its forces are only those within the cell. By the forces that set off that motion, the phonons' mean energy is 69 meV, and so the Huang–Rhys factor is 26. That makes the band 0.84 eV wide at half its height in the cold, and 0.89 eV at 300 K. The two states' parabolas cross 0.36 eV up, which is the classical barrier to capture without light. Any error in HSE06's gap passes into these energies. This capture is at the level (+2/+1), 3.43 eV above the valence-band top and 2.25 eV below the conduction-band bottom. That isn't among the levels above, since the state at a charge of +2 misses being stable by 0.28 eV where it comes nearest. In that state, with one unpaired electron and 43% of the atoms' spin on one B, it has 3 O at 1.44 to 1.49 Å. Stiff modes rule the phonons' mean energy, so the Huang–Rhys factor is a lower bound. The hole is taken from its band's edge, though by this method it first traps itself in this crystal, by 0.40 eV, which would lower the zero-phonon line by as much. In our tests of an earlier version of this method in GaN, emission peaks were 0.15 to 0.9 eV too low, or 4 to 26% of its gap.", "O₂ is taken as no richer than at 1000 K and 1 bar, and all else is at 0 K. With the Fermi level less than 2.57 eV above the valence-band top its energy is below zero, so it would form until it had pushed the Fermi level back.", "HSE06 often makes so wide a gap too narrow, by a few tenths of an eV or, in the widest, by over 2 eV, so levels may lie further from one edge or both than is given, and one just inside the true gap may be missed. The edges' error also passes into the formation energies of charged states, and of those with a shallow or localised carrier.", "The chemical potentials rest on energies at 0 K in r²SCAN, by our DFT code, of the elements, the host and any competing phases, each relaxed within its symmetry and searched for lower magnetic states in small cells. Those phases were picked from lists of known and predicted crystals by earlier calculations and learned potentials' estimates, so one may have been missed. Unmeasured cells that seem to be only the host with a little of the guest weren't counted."], "on HSE06": ["Our DFT code then relaxed the perfect cell and eight of the defect's structures in HSE06, on the same lattice. The perfect cell's atoms hardly moved. The valence-band top and the gap of 5.72 eV are HSE06's by our DFT code for the crystal's own cell, whose atoms were relaxed likewise, but on a k-mesh and with its symmetry kept. That widened the gap by 0.04 eV.", "At each structure's end our DFT code searched for a lower electronic state, with the net spin free. The atoms were held in that search, so it can miss a state that is lower only once they have moved. For the states that count it found none more than 0.03 eV lower.", "Last, this hybrid relaxed the defect straight from each supplied structure. At +2 that gave the state that counts, whose gain on relaxing is from there.", "With r²SCAN, VASP also relaxed the states that are stable or nearly so in a larger supercell, of 144 atoms whose images lie 12.4 Å apart, and corrected them likewise. That changed their energies by +0.03 eV at +3, −0.02 eV at +2, +0.01 eV at +1, −0.03 eV at 0, +0.01 eV at −1, +0.01 eV at −2 and −0.05 eV at −3. HSE06 wasn't run in that cell, and its energies at those charges are given the same changes. Any other charge takes the change of the nearest one that was repeated.", "As the Fermi level rises through the gap, the defect's charge goes from +3 to +1, then −1, then −3. (+3/+1) lies 3.89 eV above the valence-band top and 1.83 eV below the conduction-band bottom. It takes more than one electron at once (negative U), and there the charge +2 lies 0.39 eV higher. (+1/−1) lies 4.89 eV above the valence-band top and 0.84 eV below the conduction-band bottom. It takes more than one electron at once, but there the charge 0 lies 0.10 eV higher, so near that a negative U isn't shown. (−1/−3) lies 4.94 eV above the valence-band top and 0.79 eV below the conduction-band bottom. It takes more than one electron at once (negative U), and there the charge −2 lies 0.17 eV higher.", "Counting from the valence-band top, the study from r²SCAN's energies, in HSE06's gap of 5.68 eV on r²SCAN's structure, has (+3/+1) at 3.71 eV; (+1/−1) at 4.71 eV; (−1/−3) at 4.82 eV.", "At a charge of +3, it has 4 O at 1.44 to 1.54 Å. At a charge of +1, it has 2 O at 1.42 Å. At a charge of −1, it has 1 O at 1.41 Å. At a charge of −3, it has 1 O at 1.41 Å, and one O atom has moved 1.4 Å away from it.", "The defect's own relaxation in HSE06 gained 0.02 eV at +3, 0.42 eV at +2, 0.01 eV at +1, 0.05 eV at 0, 0.01 eV at −1, 0.01 eV at −2 and 0.01 eV at −3.", "The following capture's numbers are only for information, and aren't settled, since one of its two states isn't counted as stable. At a charge of +1 the defect can capture a hole from the valence-band top, which frees 3.51 eV. The atoms then move, by 4.7 amu^½ Å in mass-weighted distance, and give 1.95 eV to phonons, so the emission peaks at 1.56 eV. Of that relaxation, 0.40 eV is the correction for the cell's size, mostly for the ions' polarisation beyond it. The motion and its forces are only those within the cell. By the forces that set off that motion, the phonons' mean energy is 73 meV, and so the Huang–Rhys factor is 27. That makes the band 0.89 eV wide at half its height in the cold, and 0.94 eV at 300 K. The two states' parabolas cross 0.31 eV up, which is the classical barrier to capture without light. Any error in HSE06's gap passes into these energies. This capture is at the level (+2/+1), 3.51 eV above the valence-band top and 2.22 eV below the conduction-band bottom. That isn't among the levels above, since the state at a charge of +2 misses being stable by 0.39 eV where it comes nearest. In that state, with one unpaired electron and 49% of the atoms' spin on one B and one Hf, it has 3 O at 1.43 to 1.48 Å.", "HSE06 often makes so wide a gap too narrow, by a few tenths of an eV or, in the widest, by over 2 eV, so levels may lie further from one edge or both than is given, and one just inside the true gap may be missed."], "on DD-RSH-CAM": ["Our DFT code then relaxed the perfect cell and eight of the defect's structures in DD-RSH-CAM, on the same lattice. The perfect cell's atoms moved by up to 0.02 Å, which gained 0.04 eV, and the defect's structures were given the same moves beforehand. The valence-band top and the gap of 6.84 eV are DD-RSH-CAM's by our DFT code for the crystal's own cell, whose atoms were relaxed likewise, but on a k-mesh and with its symmetry kept. That widened the gap by 0.09 eV. DD-RSH-CAM's share of exact exchange falls from 100% at short range to 22% at long range, which is the inverse of the crystal's electronic permittivity, and is half way between at 0.3 Å. Where a band edge is made of d levels whose shell isn't full, DD-RSH-CAM's gap can be far too wide: by 1 to 3 eV in the monoxides from MnO to NiO (Liu et al., 2020, J. Phys.: Condens. Matter 32, 015502). In our tests it is 0.7 eV too wide in TiO₂, whose shell is empty, and in LiCoO₂, whose cobalt has no moment, it is 6.5 eV where HSE06 gives 4.2.", "At each structure's end our DFT code searched for a lower electronic state, with the net spin free. The atoms were held in that search, so it can miss a state that is lower only once they have moved. For the states that count it found none more than 0.03 eV lower.", "Last, this hybrid relaxed the defect straight from each supplied structure. At +2 that gave the state that counts, whose gain on relaxing is from there.", "With r²SCAN, VASP also relaxed the states that are stable or nearly so in a larger supercell, of 144 atoms whose images lie 12.4 Å apart, and corrected them likewise. That changed their energies by +0.03 eV at +3, −0.02 eV at +2, +0.01 eV at +1, −0.03 eV at 0, +0.01 eV at −1, +0.01 eV at −2 and −0.05 eV at −3. DD-RSH-CAM wasn't run in that cell, and its energies at those charges are given the same changes. Any other charge takes the change of the nearest one that was repeated.", "As the Fermi level rises through the gap, the defect's charge goes from +3 to +1, then −1, then −3. (+3/+1) lies 4.66 eV above the valence-band top and 2.19 eV below the conduction-band bottom. It takes more than one electron at once (negative U), and there the charge +2 lies 0.34 eV higher. (+1/−1) lies 5.68 eV above the valence-band top and 1.16 eV below the conduction-band bottom. It takes more than one electron at once, but there the charge 0 lies 0.10 eV higher, so near that a negative U isn't shown. (−1/−3) lies 5.68 eV above the valence-band top and 1.16 eV below the conduction-band bottom. It takes more than one electron at once (negative U), and there the charge −2 lies 0.19 eV higher.", "Counting from the valence-band top, the study from r²SCAN's energies, in HSE06's gap of 5.7 eV, has (+3/+1) at 3.71 eV; (+1/−1) at 4.71 eV; (−1/−3) at 4.82 eV. That puts (+3/+1) 1.97 eV, (+1/−1) 0.97 eV and (−1/−3) 0.86 eV below HSE06's conduction-band bottom.", "At a charge of +3, it has 4 O at 1.43 to 1.52 Å. At a charge of +1, it has 2 O at 1.41 Å. At a charge of −1, it has 1 O at 1.41 Å. At a charge of −3, it has 1 O at 1.40 Å, and one O atom has moved 1.4 Å away from it.", "The defect's own relaxation in DD-RSH-CAM gained 0.06 eV at +3, 0.44 eV at +2, 0.03 eV at +1, 0.08 eV at 0, 0.03 eV at −1, 0.02 eV at −2 and 0.02 eV at −3.", "The following capture's numbers are only for information, and aren't settled, since one of its two states isn't counted as stable. At a charge of +1 the defect can capture a hole from the valence-band top, which frees 4.32 eV. Of that relaxation, 0.42 eV is the correction for the cell's size, mostly for the ions' polarisation beyond it. The motion and its forces are only those within the cell. By the forces that set off that motion, the phonons' mean energy is 75 meV, and so the Huang–Rhys factor is 28. That makes the band 0.93 eV wide at half its height in the cold, and 0.98 eV at 300 K. The two states' parabolas cross 0.60 eV up, which is the classical barrier to capture without light. Any error in DD-RSH-CAM's gap passes into these energies. This capture is at the level (+2/+1), 4.32 eV above the valence-band top and 2.52 eV below the conduction-band bottom. That isn't among the levels above, since the state at a charge of +2 misses being stable by 0.34 eV where it comes nearest. In that state, with one unpaired electron and 50% of the atoms' spin on one B and one Hf, it has 3 O at 1.43 to 1.48 Å."]}, "run_times": ["HSE06 single point, with a search for lower states, in our DFT code (72 atoms): 23 s on one H200.", "HSE06 relaxation, with a search for lower states, in our DFT code, 5 runs (72 to 73 atoms): 16 to 34 s each on one H100.", "HSE06 band edges of the host in our DFT code (12 atoms): 18 s on 16 vCPUs (AMD EPYC).", "HSE06 relaxation of the host's own cell in our DFT code (12 atoms): 77 s on 8 vCPUs (AMD EPYC).", "HSE06 band edges of the host in our DFT code (12 atoms): 34 s on 8 vCPUs (AMD EPYC).", "HSE06 relaxation, with a search for lower states, in our DFT code, 2 runs (73 atoms): 20 to 30 s each on one H200.", "HSE06 relaxation, with a search for lower states, in our DFT code, 2 runs (73 atoms): 1,221 to 1,891 s each on 8 vCPUs (Intel Xeon).", "DD-RSH-CAM single point, with a search for lower states, in our DFT code, 2 runs (72 to 73 atoms): 26 to 29 s each on one H100.", "DD-RSH-CAM relaxation, with a search for lower states, in our DFT code (72 atoms): 31 s on one H200.", "DD-RSH-CAM band edges of the host in our DFT code (12 atoms): 44 s on 16 vCPUs (AMD EPYC).", "DD-RSH-CAM relaxation of the host's own cell in our DFT code (12 atoms): 110 s on 8 vCPUs (AMD EPYC).", "DD-RSH-CAM band edges of the host in our DFT code (12 atoms): 155 s on 8 vCPUs (Intel Xeon).", "DD-RSH-CAM relaxation, with a search for lower states, in our DFT code, 6 runs (73 atoms): 34 to 52 s each on one H100.", "DD-RSH-CAM relaxation, with a search for lower states, in our DFT code, 2 runs (73 atoms): 1,790 to 3,448 s each on 8 vCPUs (Intel Xeon).", "HSE06 single point, with a search for lower states, in our DFT code (73 atoms): 22 s on one H100.", "HSE06 single point of a reference in our DFT code (12 atoms): 20 s on 8 vCPUs (AMD EPYC).", "r²SCAN single point, with a search for lower states, in our DFT code, 5 runs (72 to 73 atoms): 40 to 144 s each on 8 vCPUs (AMD EPYC, Intel Xeon).", "r²SCAN single point of a reference in our DFT code (12 atoms): 4 s on 8 vCPUs (AMD EPYC).", "G₀W₀ of the host in our DFT code (12 atoms): 7 s on 32 vCPUs (AMD EPYC).", "G₀W₀ of a doped supercell in our DFT code, 2 runs (73 atoms): 79 to 133 s each on 16 vCPUs (AMD EPYC)."]}